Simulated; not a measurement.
{"material": "amorphous SiO₂/largely crystalline HfO₂ with an oxide layer of 75% Ta and 25% Li", "family": "dipole layers between amorphous silica and largely crystalline hafnia", "design": {"dopant": "Li", "codopant": "Ta", "share": 75}, "added_cations_1e14_per_cm2": {"Li": 1.81, "Ta": 5.44}, "method": "Learned potentials made this structure. NEP89 quenched the two films, and PET-MAD relaxed them, and then, with every mass set to 25 u, melted the middle of the stack at 5000 K, held it at 3200 K for 4.5 ps, cooled it to 1400 K in 9 ps and then to 100 K, and relaxed it. r²SCAN at 500 eV (PAW, Γ point, dipole correction) then relaxed it for up to 12 steps, towards 0.12 eV/Å. Atoms tagged 0 stayed where the potentials put them, and those tagged 2 moved as one body. The undoped stacks' and crystalline oxides' values were calculated beforehand in the DFT code, with the same PAW files. A threshold shift is the vacuum step of a blank, which is the same stack with a layer of HfO₂, less this stack's.", "check_against_measurements": "This method missed its check: for six elements, differences between mean shifts were 0.32 V off, where 0.25 was allowed and predicting no change gives 0.44. That supports a large change's direction, and not its size. The other quantities are unchecked. No measured shift was compared for Li.", "limits": "There is no silicon channel, gate metal or fixed charge, and the layer was put at the interface by hand. The potentials have no explicit long-range electrostatics. PET-MAD's energies favour large dipoles more than r²SCAN's do, so it probably exaggerates differences between layers. The slab's free faces can set its gap. The melt's height is fixed by an assumed volume for each oxide, which the added thickness mostly repeats.", "note": "This is one small glass. Its step scatters from glass to glass by 0.6 to 1.2 V, depending on the layer, so only the mean of many is a prediction. A state's shares are as the DFT code divides it among the atoms, and another division would give other shares.", "zero_of_the_shifts": "The blank only adds HfO₂ to HfO₂, which should shift nothing, yet its vacuum step lies 0.26 ± 0.05 V from that of the stack with no layer, for an unknown cause. So the zero of these shifts is unsure by about that much, and those from the blank were mostly more negative than the measured ones.", "threshold_shift_of_all_cells_V": {"mean": -0.517, "standard_error": 0.08, "cells": 126, "mean_from_the_stack_with_no_layer": -0.257}, "r2SCAN": {"vacuum_step_hafnia_less_silica_eV": -0.48, "slab_gap_eV": 3.651, "highest_filled_state_shares": {"O": 0.96, "Si": 0.0, "Hf": 0.04, "Ta": 0.0, "Li": 0.0}, "lowest_empty_state_shares": {"O": 0.37, "Si": 0.01, "Hf": 0.23, "Ta": 0.4, "Li": 0.0}, "threshold_shift_V": -0.815, "largest_force_left_eV_per_angstrom": 0.109, "dopants": {"Li": {"effective_coordination_number": 3.44, "oxygen_bond_angstrom": 2.098, "share_of_its_oxygens_on_Si": 0.29, "share_of_its_oxygens_on_Hf": 0.71}, "Ta": {"effective_coordination_number": 4.67, "oxygen_bond_angstrom": 1.917, "share_of_its_oxygens_on_Si": 0.19, "share_of_its_oxygens_on_Hf": 0.81}}, "Si_O_Si_bridges": 42, "oxygens_on_one_Si": 12, "O_O_bonds": 0}, "structure_from_the_learned_potentials": {"cell_angstrom": [10.5, 10.5, 29.0], "elements": "O O Si O O O O Si O O O Si O O O Si O Si Si O O O O O O O Si O Si Si O O O Si O O Si O Si O Si O O O O Si O O Si O Si O O O O Si O O Si O O Si Si O O Si Si O Si Si O O O O Hf O O O O O O O O O Hf Hf O Hf Hf O O Hf O Hf O O O Hf O Hf Hf O O O O O O Hf Hf O O O Hf Hf O O Hf O Hf O O Hf O O O Hf O O O O Hf Hf O Hf O O O Hf O O O O Hf Hf O O Ta Li O O Ta O O Li O O Ta Ta Ta O Ta O O O O O O O", "tags": "100010011000011001001011001001101010111110011001111100111000010011110011221211122212221211122112112121212221221112121211222212211112221121112121111111111111111111111111", "positions_angstrom": [[7.746, 7.459, 10.256], [10.329, 9.98, 5.37], [3.38, 1.358, 6.073], [6.757, 5.049, 8.267], [0.936, 9.368, 9.751], [6.169, 8.656, 5.57], [4.841, 9.188, 7.752], [4.176, 5.742, 12.842], [2.192, 5.051, 15.569], [3.032, 5.545, 5.145], [8.821, 7.913, 5.446], [7.364, 7.682, 6.113], [7.902, 3.769, 6.298], [8.882, 9.629, 9.171], [2.998, 2.523, 10.515], [0.332, 0.782, 6.188], [10.494, 8.426, 7.478], [3.944, 2.189, 9.17], [10.331, 9.633, 8.567], [9.469, 2.91, 8.294], [9.006, 5.298, 9.451], [4.723, 3.605, 8.894], [4.738, 6.161, 9.634], [4.762, 0.868, 9.646], [10.488, 4.592, 6.59], [1.016, 7.548, 5.179], [9.911, 3.957, 9.451], [3.54, 8.05, 5.807], [9.413, 3.357, 6.733], [4.002, 7.302, 10.567], [9.086, 10.29, 12.997], [0.295, 0.471, 7.792], [0.242, 5.17, 13.786], [10.304, 8.426, 5.848], [2.65, 6.023, 13.253], [1.853, 0.997, 5.752], [1.058, 8.174, 10.848], [4.686, 7.03, 12.022], [3.328, 3.019, 12.063], [6.037, 0.394, 14.11], [1.785, 4.861, 13.978], [9.912, 2.078, 5.866], [6.963, 6.157, 5.81], [6.592, 4.289, 10.735], [0.908, 4.49, 9.074], [3.625, 4.202, 5.911], [1.872, 6.428, 7.31], [2.382, 7.242, 10.68], [7.648, 8.599, 9.121], [4.183, 8.846, 10.19], [5.662, 4.81, 9.441], [9.565, 3.292, 10.908], [3.558, 1.579, 7.68], [3.666, 2.724, 5.221], [4.189, 4.402, 11.891], [5.01, 9.83, 9.235], [2.16, 3.449, 13.165], [4.324, 0.111, 5.606], [2.386, 6.914, 5.826], [5.187, 4.408, 6.278], [7.48, 7.823, 7.713], [10.098, 9.107, 13.398], [4.714, 9.126, 6.151], [2.556, 3.998, 7.134], [0.79, 8.781, 12.339], [8.946, 6.449, 10.587], [4.708, 1.312, 14.247], [5.574, 8.486, 17.231], [6.7, 4.818, 6.655], [1.29, 4.928, 7.546], [10.352, 7.168, 10.556], [6.541, 9.626, 9.586], [6.399, 5.677, 23.791], [1.149, 8.431, 22.03], [5.91, 2.416, 17.35], [1.141, 5.703, 21.839], [8.119, 6.119, 18.34], [7.561, 2.323, 15.923], [9.623, 4.553, 16.224], [4.653, 8.433, 22.019], [4.652, 0.458, 21.834], [6.399, 0.427, 23.786], [9.119, 7.84, 13.766], [2.897, 5.678, 23.785], [9.902, 9.551, 22.328], [8.147, 1.714, 23.423], [3.185, 7.801, 15.959], [8.148, 6.963, 23.421], [8.373, 7.723, 19.856], [9.724, 3.952, 20.211], [6.089, 6.907, 19.463], [4.649, 1.716, 23.417], [4.648, 3.181, 22.028], [1.396, 7.493, 20.089], [8.624, 3.204, 18.155], [9.899, 8.116, 23.855], [1.563, 7.551, 18.05], [6.723, 9.904, 18.241], [6.397, 8.118, 23.842], [9.795, 5.017, 18.521], [4.649, 6.968, 23.412], [7.989, 4.424, 13.864], [6.397, 2.868, 23.852], [3.194, 4.212, 20.033], [1.145, 3.179, 22.028], [9.896, 5.674, 23.791], [8.155, 8.428, 22.03], [8.0, 0.931, 14.228], [9.894, 4.298, 22.321], [9.896, 2.866, 23.848], [10.008, 9.008, 20.195], [10.074, 6.56, 19.781], [9.206, 6.029, 14.656], [2.895, 4.299, 22.321], [3.198, 6.79, 20.191], [2.902, 8.117, 23.842], [3.84, 9.697, 16.53], [9.902, 0.425, 23.8], [8.47, 2.274, 19.994], [2.338, 9.323, 20.154], [2.896, 2.867, 23.848], [2.902, 9.55, 22.317], [8.154, 0.452, 21.843], [4.65, 5.703, 21.835], [8.103, 9.81, 15.662], [1.147, 1.714, 23.42], [2.903, 0.426, 23.784], [3.968, 2.895, 17.709], [4.216, 5.94, 17.822], [6.802, 9.322, 20.082], [6.374, 4.33, 15.02], [6.399, 4.299, 22.322], [8.145, 3.174, 22.028], [1.146, 6.965, 23.419], [0.762, 2.561, 17.37], [1.388, 4.966, 18.168], [8.146, 5.702, 21.839], [1.098, 0.098, 19.246], [2.076, 1.797, 19.624], [6.066, 4.319, 20.179], [1.144, 0.456, 21.839], [5.37, 0.5, 17.067], [6.405, 9.55, 22.317], [6.397, 6.563, 17.399], [8.646, 5.744, 12.003], [0.308, 9.483, 14.85], [2.546, 6.386, 16.971], [7.249, 8.314, 14.577], [3.509, 0.44, 14.953], [7.585, 2.257, 12.707], [8.023, 3.862, 11.901], [9.981, 7.122, 16.239], [9.874, 1.135, 19.673], [1.312, 0.64, 15.261], [10.471, 10.134, 17.53], [5.135, 2.659, 15.145], [2.39, 3.247, 18.591], [9.662, 8.985, 16.399], [4.709, 5.656, 19.858], [9.867, 1.663, 14.987], [9.601, 2.73, 16.509], [2.502, 10.384, 17.637], [6.923, 1.423, 18.835], [5.089, 5.456, 14.115], [7.244, 6.421, 15.517], [6.189, 4.49, 16.987], [4.184, 1.857, 12.796], [8.272, 8.626, 17.983]]}, "structure_after_r2SCAN": {"cell_angstrom": [10.5, 10.5, 29.0], "elements": "O O Si O O O O Si O O O Si O O O Si O Si Si O O O O O O O Si O Si Si O O O Si O O Si O Si O Si O O O O Si O O Si O Si O O O O Si O O Si O O Si Si O O Si Si O Si Si O O O O Hf O O O O O O O O O Hf Hf O Hf Hf O O Hf O Hf O O O Hf O Hf Hf O O O O O O Hf Hf O O O Hf Hf O O Hf O Hf O O Hf O O O Hf O O O O Hf Hf O Hf O O O Hf O O O O Hf Hf O O Ta Li O O Ta O O Li O O Ta Ta Ta O Ta O O O O O O O", "tags": "100010011000011001001011001001101010111110011001111100111000010011110011221211122212221211122112112121212221221112121211222212211112221121112121111111111111111111111111", "positions_angstrom": [[7.757, 7.418, 10.262], [10.329, 9.98, 5.37], [3.38, 1.358, 6.073], [6.757, 5.049, 8.267], [0.919, 9.305, 9.739], [6.169, 8.656, 5.57], [4.841, 9.188, 7.752], [4.019, 5.505, 12.772], [1.996, 4.642, 15.348], [3.032, 5.545, 5.145], [8.821, 7.913, 5.446], [7.364, 7.682, 6.113], [7.902, 3.769, 6.298], [8.876, 9.621, 9.154], [2.894, 2.409, 10.351], [0.332, 0.782, 6.188], [10.494, 8.426, 7.478], [3.972, 2.163, 9.134], [10.331, 9.633, 8.567], [9.469, 2.91, 8.294], [8.986, 5.221, 9.5], [4.723, 3.605, 8.894], [4.77, 6.154, 9.614], [4.814, 0.852, 9.61], [10.488, 4.592, 6.59], [1.016, 7.548, 5.179], [9.946, 3.92, 9.465], [3.54, 8.05, 5.807], [9.413, 3.357, 6.733], [3.993, 7.244, 10.566], [9.044, 9.996, 12.723], [0.295, 0.471, 7.792], [0.063, 4.81, 13.556], [10.304, 8.426, 5.848], [2.461, 5.745, 13.08], [1.853, 0.997, 5.752], [1.061, 8.08, 10.798], [4.563, 6.845, 12.042], [3.228, 2.8, 11.914], [5.939, 0.07, 13.73], [1.605, 4.542, 13.761], [9.912, 2.078, 5.866], [6.963, 6.157, 5.81], [6.563, 4.229, 10.701], [0.917, 4.498, 9.071], [3.625, 4.202, 5.911], [1.872, 6.428, 7.31], [2.376, 7.164, 10.546], [7.662, 8.566, 9.137], [4.219, 8.8, 10.24], [5.666, 4.793, 9.435], [9.651, 3.202, 10.895], [3.558, 1.579, 7.68], [3.666, 2.724, 5.221], [4.11, 4.183, 11.799], [5.02, 9.792, 9.258], [2.025, 3.166, 12.954], [4.324, 0.111, 5.606], [2.386, 6.914, 5.826], [5.187, 4.408, 6.278], [7.48, 7.823, 7.713], [10.103, 8.914, 13.272], [4.714, 9.126, 6.151], [2.556, 3.998, 7.134], [0.882, 8.647, 12.305], [8.914, 6.374, 10.638], [4.588, 0.929, 13.955], [5.37, 8.054, 16.991], [6.7, 4.818, 6.655], [1.29, 4.928, 7.546], [10.332, 7.076, 10.584], [6.545, 9.572, 9.613], [6.269, 5.1, 23.514], [1.019, 7.854, 21.753], [5.786, 1.972, 17.108], [1.01, 5.127, 21.562], [8.001, 5.726, 18.061], [7.393, 1.961, 15.642], [9.476, 4.239, 15.995], [4.523, 7.856, 21.741], [4.521, -0.119, 21.556], [6.269, -0.15, 23.509], [9.146, 7.619, 13.613], [2.766, 5.102, 23.508], [9.771, 8.974, 22.051], [8.017, 1.137, 23.146], [3.032, 7.361, 15.684], [8.018, 6.386, 23.143], [8.242, 7.27, 19.567], [9.579, 3.457, 19.943], [5.934, 6.373, 19.183], [4.519, 1.139, 23.14], [4.517, 2.605, 21.751], [1.279, 6.942, 19.835], [8.539, 2.721, 17.87], [9.768, 7.539, 23.578], [1.393, 7.094, 17.806], [6.497, 9.448, 18.038], [6.266, 7.542, 23.565], [9.637, 4.578, 18.291], [4.518, 6.391, 23.135], [7.859, 4.088, 13.703], [6.266, 2.292, 23.575], [3.054, 3.676, 19.743], [1.014, 2.602, 21.75], [9.766, 5.097, 23.514], [8.025, 7.851, 21.753], [7.886, 0.618, 13.882], [9.764, 3.721, 22.043], [9.765, 2.29, 23.571], [9.877, 8.533, 19.903], [9.914, 6.074, 19.588], [9.063, 5.76, 14.417], [2.765, 3.722, 22.043], [3.066, 6.248, 19.949], [2.772, 7.541, 23.564], [3.698, 9.264, 16.221], [9.772, -0.151, 23.522], [8.336, 1.794, 19.72], [2.212, 8.788, 19.88], [2.766, 2.291, 23.57], [2.772, 8.974, 22.04], [8.024, -0.124, 21.565], [4.52, 5.126, 21.558], [7.945, 9.489, 15.339], [1.017, 1.138, 23.142], [2.773, -0.15, 23.507], [3.834, 2.46, 17.415], [4.057, 5.489, 17.557], [6.621, 8.792, 19.845], [6.195, 3.913, 14.792], [6.269, 3.723, 22.045], [8.015, 2.598, 21.751], [1.016, 6.388, 23.142], [0.671, 2.09, 16.922], [1.212, 4.489, 17.952], [8.016, 5.126, 21.562], [0.934, -0.419, 19.041], [1.897, 1.306, 19.286], [5.927, 3.752, 19.874], [1.014, -0.121, 21.562], [5.191, 0.084, 16.829], [6.275, 8.974, 22.04], [6.247, 6.15, 17.127], [8.54, 5.626, 12.016], [0.201, 9.304, 14.751], [2.4, 5.974, 16.718], [7.104, 8.034, 14.262], [3.465, -0.01, 14.662], [7.496, 2.002, 12.382], [8.009, 3.664, 11.784], [9.863, 6.813, 16.005], [9.759, 0.672, 19.511], [1.152, 0.264, 15.896], [10.243, 9.818, 17.306], [4.987, 2.26, 14.886], [2.231, 2.762, 18.269], [9.461, 8.655, 16.145], [4.57, 5.102, 19.578], [9.646, 1.487, 14.562], [9.449, 2.401, 16.161], [2.292, 9.915, 17.291], [6.804, 0.944, 18.567], [4.876, 5.153, 14.073], [7.131, 6.12, 15.264], [6.069, 4.088, 16.73], [4.05, 1.569, 12.553], [8.068, 8.244, 17.708]]}, "run_times": ["melt and quench of 2 cells with the learned potential PET-MAD, 64 runs (168 atoms): 2,199 to 11,601 s each on 4 vCPUs (AMD EPYC, Intel Xeon).", "r²SCAN relaxation, 127 runs (168 atoms): 124 to 690 s each on 16 vCPUs (AMD EPYC, Intel Xeon).", "HSE06 single point, 4 runs (168 atoms): 436 to 1,161 s each on 16 vCPUs (AMD EPYC, Intel Xeon)."]}